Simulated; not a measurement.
{"material": "amorphous Lu₀.₈Al₀.₂O₁.₅ on GaN", "family": "amorphous insulators on GaN and silicon carbide", "design": {"channel": "GaN", "host": "Lu", "guest": "Al", "share": 0.2, "nitrogen": 0}, "what": "one cell of amorphous Lu₀.₈Al₀.₂O₁.₅", "formula": "Al8Lu32O60", "method": "Quenched from the melt with the learned potential PET-MAD, which also gave the vibrations, and relaxed with its cell in r²SCAN (our DFT code). The gap with vibrations is from one snapshot, so its difference from the gap at rest is noisy. A gap is at Γ. It passes over one filled level for every 20 anions, and up to as many empty ones that are spread over fewer than ten atoms. The optical permittivity is from r²SCAN in VASP.", "check_against_measurements": {"summary": "Barriers for holes were compared with 18 photoemission values from three groups, mostly of simple oxides on GaN. A change of insulator within one group's values was 0.63 eV off, against 1.03 eV for predicting no change, but among the metal oxides alone it was hardly better than predicting no change. Barriers for electrons failed the same check (1.6 eV off, no better than no change), and oxynitrides, the interface's own dipole and the other properties are unchecked.", "properties": {"barrier for holes": {"bar": "missed, with an error in a change of 0.63 eV, where 0.5 was allowed and predicting no change gives 1.03", "least_change_taken_as_resolved": "0.65 eV"}}, "failed": {"barrier for electrons": "an error in a change of 1.63 eV, against a bar of 0.50 and 1.60 for predicting no change"}}, "known_limit": "Against 12 measured cases on GaN and SiC, ten of this method's conduction edges were within about 0.8 eV, as often high as low. MgO's was about 3 eV too low, and that of an oxide of Al and Ti 1.5 eV too high. So a change in the barrier for electrons between insulators was no better than predicting none.", "caveats": ["By our own rule, a cell is partly crystallised if its cations' strongest Bragg peak is over half a perfect crystal's. Glassy ones have 0.15 to 0.4 of it, and some lie between.", "The hybrid's gaps of these glasses can miss those of real films by about 2 eV either way. Silica's is 9.9 eV against a measured 8.9 (Afanas'ev and Stesmans, 2000), and MgO's barriers on GaN are 2.3 eV for holes and 0.1 for electrons, against a measured 1.2 and 2.8 (Supardan and colleagues, 2019)."], "quench_ps": 14.7, "partly_crystallised": false, "density_g_cm3": 8.178, "optical_permittivity_zz": 3.452, "gap_ev": {"r2scan": 3.906, "hse06": 5.051, "dielectric_dependent_pbe0": 6.158, "dielectric_dependent_pbe0_with_vibrations": 5.912}, "cations": {"Al": {"anions_around": 4.375, "median_bond_angstrom": 1.815}, "Lu": {"anions_around": 6.125, "median_bond_angstrom": 2.233}}, "largest_force_left_ev_angstrom": 0.051, "structure_from_learned_potential": {"lattice_angstrom": [[11.094, 0.0, 0.0], [0.0, 11.094, 0.0], [0.0, 0.0, 11.094]], "sites_fractional": [["O", 0.1549, 0.8856, 0.513], ["Lu", 0.0003, 0.8839, 0.0963], ["Lu", 0.6131, 0.8715, 0.7252], ["Lu", 0.6781, 0.3821, 0.084], ["O", 0.1194, 0.439, 0.0895], ["O", 0.9229, 0.1729, 0.4962], ["O", 0.003, 0.0051, 0.644], ["Lu", 0.9047, 0.6196, 0.6491], ["Al", 0.0685, 0.8548, 0.665], ["Lu", 0.2356, 0.0576, 0.154], ["O", 0.7235, 0.2759, 0.9255], ["O", 0.1644, 0.4757, 0.4982], ["Lu", 0.5887, 0.6255, 0.5297], ["Lu", 0.0506, 0.0652, 0.8478], ["O", 0.7237, 0.4859, 0.4749], ["O", 0.0866, 0.6946, 0.631], ["O", 0.211, 0.181, 0.487], ["O", 0.8291, 0.5303, 0.1063], ["Lu", 0.7571, 0.8619, 0.2809], ["O", 0.6667, 0.7095, 0.3699], ["Lu", 0.8363, 0.1285, 0.3136], ["Al", 0.0536, 0.524, 0.3973], ["O", 0.3911, 0.419, 0.9677], ["O", 0.9213, 0.7997, 0.7315], ["O", 0.1421, 0.7398, 0.0557], ["Lu", 0.8089, 0.3317, 0.5524], ["O", 0.5503, 0.2687, 0.1956], ["Lu", 0.1363, 0.3125, 0.6142], ["O", 0.8114, 0.2506, 0.1652], ["Lu", 0.5341, 0.6607, 0.2192], ["O", 0.1416, 0.6318, 0.31], ["O", 0.0492, 0.1462, 0.263], ["Lu", 0.8033, 0.5657, 0.312], ["O", 0.9391, 0.621, 0.4552], ["O", 0.6601, 0.9953, 0.8671], ["O", 0.857, 0.1874, 0.7342], ["O", 0.1429, 0.8995, 0.259], ["Lu", 0.2677, 0.8347, 0.9143], ["O", 0.7068, 0.232, 0.4171], ["O", 0.4395, 0.7168, 0.0581], ["O", 0.501, 0.9234, 0.5691], ["Lu", 0.4754, 0.3674, 0.6532], ["Lu", 0.8976, 0.3391, 0.8364], ["O", 0.6551, 0.3048, 0.6518], ["Lu", 0.0053, 0.2917, 0.1457], ["O", 0.9617, 0.2118, 0.9724], ["Al", 0.3377, 0.2141, 0.3984], ["O", 0.4598, 0.8367, 0.8378], ["O", 0.906, 0.724, 0.9946], ["Al", 0.8595, 0.817, 0.8723], ["O", 0.4032, 0.7564, 0.3403], ["O", 0.8206, 0.521, 0.7995], ["Lu", 0.7848, 0.0975, 0.0169], ["O", 0.9011, 0.9583, 0.9289], ["O", 0.4635, 0.2312, 0.4942], ["O", 0.1638, 0.9083, 0.7787], ["O", 0.3904, 0.099, 0.2944], ["O", 0.3612, 0.5636, 0.2101], ["O", 0.3552, 0.9239, 0.0828], ["Lu", 0.3027, 0.3927, 0.1345], ["O", 0.8485, 0.9917, 0.1662], ["O", 0.7055, 0.6935, 0.6609], ["O", 0.9044, 0.9392, 0.4007], ["O", 0.6758, 0.7642, 0.1242], ["O", 0.6406, 0.0256, 0.32], ["Lu", 0.0746, 0.0539, 0.4398], ["Lu", 0.5728, 0.3596, 0.3661], ["Lu", 0.3464, 0.8441, 0.4981], ["Lu", 0.4412, 0.5899, 0.912], ["O", 0.3271, 0.3527, 0.3251], ["Al", 0.6814, 0.5968, 0.802], ["Lu", 0.5866, 0.0821, 0.4948], ["O", 0.7178, 0.0292, 0.6236], ["Al", 0.8689, 0.0785, 0.6191], ["O", 0.2584, 0.2193, 0.0565], ["Lu", 0.5431, 0.8854, 0.0057], ["O", 0.4597, 0.2186, 0.7837], ["O", 0.9141, 0.7372, 0.2369], ["Al", 0.538, 0.1106, 0.2166], ["Lu", 0.2813, 0.7584, 0.1853], ["O", 0.4758, 0.4778, 0.4841], ["Lu", 0.3027, 0.275, 0.8724], ["O", 0.362, 0.6702, 0.5617], ["O", 0.5404, 0.5426, 0.7392], ["O", 0.9665, 0.4391, 0.2982], ["O", 0.1319, 0.9911, 0.0068], ["O", 0.6301, 0.4959, 0.2399], ["O", 0.2751, 0.6535, 0.8455], ["Lu", 0.0331, 0.786, 0.3859], ["O", 0.5983, 0.0512, 0.086], ["O", 0.1354, 0.2251, 0.7836], ["O", 0.7109, 0.7505, 0.8802], ["Lu", 0.2357, 0.5909, 0.6767], ["Lu", 0.319, 0.5438, 0.3954], ["Al", 0.7555, 0.6579, 0.0266], ["O", 0.2855, 0.4014, 0.7051], ["Lu", 0.6451, 0.1715, 0.7867], ["O", 0.6391, 0.5554, 0.9654], ["O", 0.9678, 0.4094, 0.6501], ["Lu", 0.021, 0.6, 0.116]]}, "structure_after_r2scan": {"lattice_angstrom": [[10.906, 0.112, 0.236], [0.112, 11.12, 0.136], [0.236, 0.136, 11.351]], "sites_fractional": [["O", 0.1513, 0.8745, 0.506], ["Lu", 0.9998, 0.8833, 0.0849], ["Lu", 0.6153, 0.8743, 0.7223], ["Lu", 0.6885, 0.3793, 0.0893], ["O", 0.1148, 0.4378, 0.1165], ["O", 0.9145, 0.1654, 0.4948], ["O", 0.007, 0.0034, 0.6325], ["Lu", 0.904, 0.6298, 0.6555], ["Al", 0.0684, 0.8528, 0.6634], ["Lu", 0.2317, 0.0508, 0.1534], ["O", 0.7115, 0.2707, 0.9287], ["O", 0.1666, 0.4856, 0.508], ["Lu", 0.582, 0.6348, 0.5293], ["Lu", 0.047, 0.0669, 0.8347], ["O", 0.7055, 0.4904, 0.4715], ["O", 0.0891, 0.6901, 0.655], ["O", 0.2058, 0.1813, 0.487], ["O", 0.8333, 0.5333, 0.1134], ["Lu", 0.7536, 0.865, 0.2749], ["O", 0.6589, 0.7132, 0.3652], ["Lu", 0.8424, 0.1306, 0.3058], ["Al", 0.0459, 0.5251, 0.4154], ["O", 0.3841, 0.4096, 0.9767], ["O", 0.9085, 0.8113, 0.7272], ["O", 0.1449, 0.7391, 0.0507], ["Lu", 0.8234, 0.3441, 0.5213], ["O", 0.5513, 0.2702, 0.1975], ["Lu", 0.1486, 0.3158, 0.6176], ["O", 0.824, 0.2491, 0.1545], ["Lu", 0.5357, 0.6597, 0.2155], ["O", 0.1302, 0.6207, 0.309], ["O", 0.0518, 0.14, 0.2609], ["Lu", 0.8001, 0.5683, 0.3166], ["O", 0.934, 0.6358, 0.466], ["O", 0.6707, 0.9894, 0.8686], ["O", 0.8659, 0.1564, 0.7542], ["O", 0.1432, 0.8939, 0.2479], ["Lu", 0.27, 0.8411, 0.9074], ["O", 0.7051, 0.2366, 0.4118], ["O", 0.4451, 0.7154, 0.0536], ["O", 0.5095, 0.9145, 0.5588], ["Lu", 0.493, 0.3724, 0.6583], ["Lu", 0.8744, 0.3342, 0.8174], ["O", 0.6859, 0.3129, 0.6651], ["Lu", 0.0275, 0.2695, 0.1152], ["O", 0.9641, 0.2214, 0.9513], ["Al", 0.3387, 0.2128, 0.4024], ["O", 0.4579, 0.8621, 0.8362], ["O", 0.9053, 0.7246, 0.9872], ["Al", 0.852, 0.8235, 0.8714], ["O", 0.3944, 0.7501, 0.3328], ["O", 0.824, 0.5269, 0.8013], ["Lu", 0.7839, 0.0966, 0.0133], ["O", 0.9036, 0.9565, 0.9304], ["O", 0.4622, 0.2265, 0.4989], ["O", 0.1592, 0.9049, 0.7745], ["O", 0.3845, 0.1009, 0.2939], ["O", 0.3613, 0.5603, 0.2064], ["O", 0.3553, 0.9218, 0.0796], ["Lu", 0.3034, 0.3871, 0.1468], ["O", 0.8506, 0.9948, 0.1615], ["O", 0.6973, 0.6929, 0.6626], ["O", 0.8986, 0.9394, 0.3911], ["O", 0.6778, 0.766, 0.1211], ["O", 0.64, 0.0301, 0.3171], ["Lu", 0.0727, 0.0542, 0.4422], ["Lu", 0.5649, 0.3632, 0.3673], ["Lu", 0.3506, 0.8499, 0.4841], ["Lu", 0.4404, 0.5779, 0.9254], ["O", 0.3373, 0.3556, 0.3345], ["Al", 0.6792, 0.5987, 0.8062], ["Lu", 0.5915, 0.0808, 0.492], ["O", 0.7114, 0.0355, 0.6284], ["Al", 0.867, 0.0781, 0.6233], ["O", 0.233, 0.2241, 0.0644], ["Lu", 0.5453, 0.8861, 0.0017], ["O", 0.4626, 0.22, 0.7806], ["O", 0.9129, 0.7365, 0.2339], ["Al", 0.538, 0.1124, 0.2167], ["Lu", 0.2815, 0.7553, 0.1759], ["O", 0.4676, 0.4802, 0.4942], ["Lu", 0.3025, 0.2742, 0.8735], ["O", 0.3701, 0.6823, 0.5595], ["O", 0.5388, 0.5386, 0.7534], ["O", 0.9396, 0.4267, 0.3625], ["O", 0.1327, 0.9988, 0.001], ["O", 0.6313, 0.4953, 0.2411], ["O", 0.2883, 0.6592, 0.8463], ["Lu", 0.0287, 0.7896, 0.3757], ["O", 0.5949, 0.049, 0.0875], ["O", 0.1545, 0.2137, 0.7748], ["O", 0.7045, 0.7487, 0.8805], ["Lu", 0.2516, 0.5963, 0.6838], ["Lu", 0.3166, 0.5495, 0.3945], ["Al", 0.7574, 0.6558, 0.0258], ["O", 0.293, 0.4053, 0.7144], ["Lu", 0.6472, 0.1655, 0.7879], ["O", 0.6437, 0.5512, 0.9713], ["O", 0.9657, 0.3942, 0.6452], ["Lu", 0.0219, 0.6039, 0.1162]]}, "run_times": ["r²SCAN and HSE06 on the channel's crystal in our DFT code (4 atoms): 11 s on 16 vCPUs (Intel Xeon).", "melt, quench and vibrations of the glass with PET-MAD, 6 runs (100 atoms): 1,781 to 4,640 s each on 4 vCPUs (AMD EPYC).", "r²SCAN relaxation of the glass in our DFT code, 6 runs (100 atoms): 194 to 373 s each on 16 vCPUs (Intel Xeon).", "levels of the glass in our DFT code, once with HSE06 and twice with dielectric-dependent PBE0, 6 runs (100 atoms): 398 to 687 s each on 16 vCPUs (AMD EPYC, Intel Xeon).", "melt and quench of the insulator on the channel with PET-MAD, 10 runs (287 atoms): 598 to 5,746 s each on 16 vCPUs (AMD EPYC, Intel Xeon).", "r²SCAN relaxation of the stack in our DFT code, 10 runs (377 atoms): 467 to 1,659 s each on 16 vCPUs (AMD EPYC, Intel Xeon)."]}